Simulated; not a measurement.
{"formula": "K4O(NO2)2", "space_group": "Ccce", "property": "effective masses", "method": {"name": "r²SCAN without spin–orbit coupling or phonons, as the bare bands' conductivity masses, averaged over each edge's carriers at 300 K", "program": "The DFT code and BoltzTraP2 26.3.1"}, "notes": ["A carrier's mass is the harmonic mean over directions.", "The distance to the next band is the least at one k-point, among the states within 0.1 eV of the edge.", "Values are capped at 50 mₑ. A heavier mass is only rough, and the interpolation's noise can make it far too light."], "caution": "Some of these results are doubtful; see the notes after them.", "values": {"electron_mass_mₑ": 23, "electron_masses_by_direction_mₑ": {"along c": 21, "along a": 22, "along b": 25}, "electron_density_of_states_mass_mₑ": 21, "effective_density_of_conduction_states_at_300_K_per_cm3": 2.4e+21, "conduction_bottom_at": "Γ", "distance_to_the_next_conduction_band_eV": 0.0, "hole_mass_mₑ": 2.0, "hole_masses_by_direction_mₑ": {"along c": 1.3, "along a": 1.3, "along b": "over 50"}, "hole_density_of_states_mass_mₑ": 7.1, "effective_density_of_valence_states_at_300_K_per_cm3": 4.7e+20, "valence_top_at": "Γ", "distance_to_the_next_valence_band_eV": 0.0}, "structure": {"origin_choice": 2, "cell": {"a": 7.29, "b": 15.813, "c": 7.215}, "sites": [["K", "8c", 0.25, 0.75, 0], ["K", "8f", 0, 0.0859, 0.25], ["N", "8f", 0, 0.6298, 0.25], ["O", "4a", 0, 0.25, 0.25], ["O", "16i", 0.1046, 0.0874, 0.6469]], "relaxed_in": "r²SCAN", "starting_structure": "a calculated one from the Materials Project"}, "ground_state": {"method": "r²SCAN", "program": "dft", "energy_above_hull_meV_per_atom": 42, "magnetic_order": "none"}, "notes_on_the_results": {"notes": ["Holes, whose edge lies at Γ: 1.33 mₑ along c, 1.33 along a and over 430 along b, with a harmonic mean of 1.99. Their density-of-states mass, with all bands and valleys, is 7.09 mₑ. At the edge's own wavevector, the next band lies 0.01 eV lower. Among the states within 0.1 eV of the edge, that vertical distance falls to zero.", "The gap of these bands, 0.21 eV, is well under HSE06's with spin–orbit coupling, 1.48, so their edges may be other states than the real ones, or have other shapes.", "The remaining notes are on the crystal's structure and ground state.", "Learned potentials relaxed some other structures of this formula and put them higher, and DFT didn't calculate them, so one may still be lower.", "In r²SCAN, a gap as narrow as this crystal's is often half the real one, or less."], "on_the_method": {"known_error": "We have no test on bands as narrow as its electrons', whose masses depend strongly on the functional, and whose real carriers often hop as small polarons."}}, "run_times": {"this_property": ["r²SCAN single point with band energies, 6 runs (22 atoms, 72 k-points): from 17 s (bands at 179 k-points) to 55 s (bands at 320 k-points) on 16 vCPUs (Intel Xeon), summing to 3.7 min.", "r²SCAN single point with band energies (22 atoms, 72 k-points, bands at 2 k-points): 25 s on 4 vCPUs (Intel Xeon).", "BoltzTraP2, band interpolation and Boltzmann transport (22 atoms, 8 bands, 692 irreducible k-points): 13 s on 4 vCPUs (AMD EPYC).", "Together these used 61 vCPU-minutes."]}}